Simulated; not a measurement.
{"formula": "IrBr3", "space_group": "C2/m", "property": "electronic permittivity and Born charges", "method": {"name": "HSE06 perturbation theory, with the ions held, on the structure from r²SCAN+rVV10", "program": "dft", "known_error": "In our tests of HSE06 on 19 crystals without moments, the electronic permittivity was typically 2% from the measured one, and at worst 35% too low."}, "notes": ["The indices and the reflectance, at normal incidence, hold well below the gap and above the vibrations, and the polarisability is by Clausius and Mossotti's relation. A single permittivity is a mean over directions, and the single index and the reflectance follow from the mean electronic permittivity. The principal indices are listed lowest first, and the birefringence is their spread.", "Tensors have x along a and y in the plane of a and b, and a Born tensor is that of the atom at its site's listed position, with a row for each direction of the field. An element's sites are numbered in the structure's order.", "The structure's stability wasn't tested in HSE06.", "The values leave out spin–orbit coupling.", "The remaining notes are on the crystal's structure and ground state.", "In our tests on compounds of Rh, Ir, Pd, Pt or Au with oxygen or a halogen, the gap in r²SCAN+rVV10 was typically 30 to 50% narrower than HSE06's, which may itself be too wide."], "structure": {"cell": {"a": 6.35, "b": 11.003, "c": 6.318, "beta": 108.43}, "sites": [["Ir", "4g", 0, 0.1666, 0], ["Br", "4i", 0.2229, 0, 0.2334], ["Br", "8j", 0.2473, 0.3252, 0.2315]], "relaxed_in": "r²SCAN+rVV10", "starting_structure": "a calculated one from the Materials Project"}, "values": {"electronic_permittivity": 4.97, "refractive_index": 2.23, "principal_refractive_indices": [1.984, 2.342, 2.343], "birefringence": 0.359, "reflectance_below_the_gap": 0.145, "electronic_polarisability_Å3_per_formula_unit": 14.2, "electronic_permittivity_tensor": [[5.49, 0, -0.04], [0, 5.49, 0], [-0.04, 0, 3.94]], "born_charges_e": [{"site": "Ir", "mean": 1.33, "tensor": [[1.71, 0, 0.01], [0, 1.7, 0], [-0.01, 0, 0.57]]}, {"site": "Br1", "mean": -0.46, "tensor": [[-0.13, 0, -0.66], [0, -1.02, 0], [-0.34, 0, -0.24]]}, {"site": "Br2", "mean": -0.43, "tensor": [[-0.79, -0.36, 0.32], [-0.36, -0.34, -0.54], [0.17, -0.28, -0.17]]}]}, "ground_state": {"method": "r²SCAN+rVV10", "program": "dft", "energy_above_hull_meV_per_atom": 0, "magnetic_order": "none"}, "notes_on_the_results": {"notes": ["Light that passes straight through the layers has indices of 2.342 and 2.343, which differ by 0.001."]}, "run_times": {"this_property": ["HSE06 single point (8 atoms, 3×3×3 k-mesh): 7 s on 16 vCPUs (AMD EPYC).", "HSE06 DFPT permittivity and Born charges with their ground state (8 atoms, 3×3×3 k-mesh, further k-points of its own for the field's response): 27 s on 16 vCPUs (AMD EPYC).", "Together these used 9.1 vCPU-minutes."]}}